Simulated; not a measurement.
{"formula": "Li2V2O3(PO4)2", "space_group": "P2_12_12", "property": "electric field gradients and quadrupole couplings", "method": {"name": "r²SCAN", "program": "dft", "known_error": "In our tests on 74 crystals, 83 quadrupole couplings of various elements lay typically 10% from the measured ones, and within 25% four times in five, though small ones can be far off."}, "notes": ["The gradients are for atoms at rest. Vzz is the tensor's principal value of largest size. A coupling is the size of eQVzz/h, for the isotope's tabulated quadrupole moment Q (Stone, IAEA, INDC(NDS)-0833, 2021). A site's number counts its element's sites in the structure's order.", "The remaining notes are on the crystal's structure and ground state.", "In our tests on thirteen oxides of pentavalent V, the gap in r²SCAN was from 13% narrower than the measured one to 30% wider, and more often wider."], "caution": "Some of these results are doubtful; see the notes after them.", "structure": {"cell": {"a": 7.829, "b": 10.594, "c": 5.285}, "sites": [["Li", "4c", 0.1092, 0.1229, 0.0501], ["V", "4c", 0.1979, 0.9524, 0.478], ["P", "4c", 0.0527, 0.6862, 0.6751], ["O", "2a", 0, 0, 0.3064], ["O", "4c", 0.0079, 0.2627, 0.9202], ["O", "4c", 0.0849, 0.3875, 0.5244], ["O", "4c", 0.1115, 0.791, 0.4876], ["O", "4c", 0.179, 0.0052, 0.7563], ["O", "4c", 0.2077, 0.5959, 0.71]], "relaxed_in": "r²SCAN", "starting_structure": "a calculated one from the Alexandria database"}, "values": {"sites": {"Li": {"Vzz_1e21_V_per_m2": -0.23, "asymmetry": 0.05, "isotope": "7Li", "quadrupole_coupling_size_MHz": 0.221, "highest_NQR_line_MHz": 0.11}, "V": {"Vzz_1e21_V_per_m2": -3.18, "asymmetry": 0.79, "Vzz_axis": "at 83° to its shortest bond (to O)", "isotope": "51V", "quadrupole_coupling_size_MHz": 4.0, "highest_NQR_line_MHz": 0.801}, "P": {"Vzz_1e21_V_per_m2": -4.16, "asymmetry": 0.02}, "O1": {"Vzz_1e21_V_per_m2": 4.95, "asymmetry": 0.65, "isotope": "17O", "quadrupole_coupling_size_MHz": 3.07, "highest_NQR_line_MHz": 0.86}, "O2": {"Vzz_1e21_V_per_m2": 7.58, "asymmetry": 0.04, "isotope": "17O", "quadrupole_coupling_size_MHz": 4.69, "highest_NQR_line_MHz": 1.41}, "O3": {"Vzz_1e21_V_per_m2": 9.8, "asymmetry": 0.08, "isotope": "17O", "quadrupole_coupling_size_MHz": 6.07, "highest_NQR_line_MHz": 1.82}, "O4": {"Vzz_1e21_V_per_m2": 9.93, "asymmetry": 0.1, "isotope": "17O", "quadrupole_coupling_size_MHz": 6.15, "highest_NQR_line_MHz": 1.84}, "O5": {"Vzz_1e21_V_per_m2": -1.6, "asymmetry": 0.99, "isotope": "17O", "quadrupole_coupling_size_MHz": 0.993, "highest_NQR_line_MHz": 0.263}, "O6": {"Vzz_1e21_V_per_m2": 9.93, "asymmetry": 0.31, "isotope": "17O", "quadrupole_coupling_size_MHz": 6.15, "highest_NQR_line_MHz": 1.81}}}, "ground_state": {"method": "r²SCAN", "program": "dft", "energy_above_hull_meV_per_atom": 40, "magnetic_order": "none"}, "notes_on_the_results": {"notes": ["By Löwdin's projections, V's d orbitals hold 3.17 electrons, and dxy + dx²−y² − (dxz + dyz)/2 − dz² is +0.11, with z along the axis of Vzz. These counts move charge from anions to cations, so they compare only between sites with like neighbours, and to about 0.03 electron. A positive imbalance makes Vzz more positive, but uneven p orbitals, which aren't counted, often outweigh it.", "Where the asymmetry is near 1, Vzz's sign and axis say little."]}, "run_times": {"this_property": ["r²SCAN single point with electric field gradients (34 atoms, 96 k-points): 34 s on 16 vCPUs (Intel Xeon).", "r²SCAN single point (34 atoms, 96 k-points): 33 s on 16 vCPUs (Intel Xeon).", "Together these used 18 vCPU-minutes."]}}